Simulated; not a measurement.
{"formula": "BaVO3", "space_group": "Pm-3m", "property": "vacancy", "of": {"defect": "V vacancy", "charge": 0}, "method": {"name": "r²SCAN+U (U = 1 eV on V) supercell, relaxed in a fixed cell", "program": "dft"}, "notes": ["The remaining notes are on the crystal's structure and ground state.", "A real form can lie above another if it is made at high pressure or temperature. DFT can also misrank two forms, as r²SCAN puts rutile above anatase, and hcp Co above bcc.", "r²SCAN+U can choose the wrong magnetic order, or give one to a crystal that really has none.", "A U can give moments to a compound with one d electron that really has none, as it does the metal SrVO₃, and VO₂, whose ions really pair."], "caution": "The crystal's structure or ground state is in some doubt; see the notes after the results.", "values": {"formation_energy_with_its_atom_put_in_its_element_eV": null, "element_as": null, "change_of_net_moment_muB": null}, "structure": {"cell": {"a": 3.939}, "sites": [["Ba", "1a", 0, 0, 0], ["V", "1b", 0.5, 0.5, 0.5], ["O", "3c", 0, 0.5, 0.5]], "relaxed_in": "r²SCAN+U (U = 1 eV on V)", "starting_structure": "a calculated one from the Materials Project"}, "ground_state": {"method": "r²SCAN+U", "program": "dft", "energy_above_hull_meV_per_atom": 95, "magnetic_order": "ferromagnetic"}, "notes_on_the_results": {"notes": ["Its energy isn't settled. The crystal itself has a lower form, into which the defect lets it relax. With the atom put back, the supercell of 60 atoms relaxes to 20 meV per atom under the crystal, or 1.23 eV in all. There O has moved furthest, by 0.13 Å, and to within 0.1 Å the space group is C2/m. It changes the moments of atoms over 5.6 Å away by up to 0.8 μB, so the supercell has left the crystal's magnetic state. In a supercell of 60 atoms that repeats every 9.6 Å, the calculation gave 4.16 eV for the vacancy, against V's fitted energy. The vacancy is set against the supercell relaxed without it, which lies 1.23 eV under the undistorted crystal. The cell's net moment changed by −5.00 μB. A lone vacancy's energy in this crystal may be very different, so nothing here counts as a value. A learned potential (PET-OMat) finds the crystal itself ready to distort, as DFT does, so DFT started from the undistorted crystal. Other minima weren't looked for, and one may be lower.", "The remaining notes are on the crystal's structure and ground state.", "Another structure of this formula, one from the Materials Project in space group C2, lies 29 meV per atom below the crystal.", "The lowest calculated mixture of competing phases rests on the fitted energy of V, with which that metal's compounds are usually off by 0.1 eV for each of its atoms, and seldom by over 0.3. Alloys and other metal-rich compounds of V are left out in r²SCAN+U, and one of them might lower the mixture.", "The V ions lie on a symmetry axis and, by a rough count from the net moment, may have their d level partly filled, and no run started from a Jahn–Teller distortion that alternates from ion to ion. So r²SCAN+U could have missed a gap that needs such a distortion, or an order of the orbitals or charges.", "The crystal comes out as a metal with its U, which suits insulators: a U favours moments, and an order of charges or orbitals that would open a gap can be missed."]}, "run_times": {"this_property": ["The learned potential PET-OMat, relaxations of a supercell with a vacancy (59 atoms, 1 defect position): 19 s on 16 vCPUs (Intel Xeon).", "r²SCAN+U relaxation in a fixed cell, 2 runs (3×3×3 k-mesh, spin-polarised, 11 steps): 2.2 min (59 atoms) and 2.4 min (60 atoms) on 16 vCPUs (AMD EPYC).", "r²SCAN+U single point, 2 runs (5 atoms, spin-polarised): 14 s (324 k-points) and 59 s (2,592 k-points) on 4 vCPUs (AMD EPYC).", "r²SCAN+U single point, 2 runs (6×6×6 k-mesh, spin-polarised): 4.1 min (59 atoms) and 4.3 min (60 atoms) on 16 vCPUs (AMD EPYC).", "Together these used 3.6 vCPU-hours.", "Its runs, timed or not, include those on the perfect crystal, but not any shared ones behind its element's energy."]}}